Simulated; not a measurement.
{"formula": "K2LiAlF6", "space_group": "R-3m", "property": "surface energy and band edges", "of": {"face": "(1 1 -2 0)", "termination": "2 F, with K2LiAlF2 at 1.27 Å beneath it as cut"}, "method": {"name": "r²SCAN on a slab, with HSE06 for the band edges that are marked so", "program": "dft", "known_error": "In our tests on ten faces, ionisation energies were on average 0.4 eV off in HSE06 and 0.8 in r²SCAN, and up to 1.1 and 1.7 too low (MgO), and seven faces' affinities 0.3 and 0.4 eV off on average, and up to 0.9 and 1.2; the surface energy is untested."}, "notes": ["The band edges are the crystal's own, and leave out the face's states in the gap.", "The cut breaks 31.7 K–F (2.73 to 3.01 Å) and 4.5 Li–F (1.94 Å) bonds per nm², for the two new faces together.", "The slab is bare and stoichiometric. A learned potential (PET-OMat) chose its cut and starting positions, from which r²SCAN relaxed it, with its middle held. A reconstruction may have been missed.", "The remaining notes are on the crystal's structure and ground state.", "The gap of a halide in r²SCAN is typically 25 to 35% too narrow, by our tests."], "caution": "Some of these results are doubtful; see the notes after them.", "structure": {"cell": {"a": 5.588, "c": 27.417}, "sites": [["K", "6c", 0, 0, 0.1276], ["K", "6c", 0, 0, 0.2814], ["Li", "6c", 0, 0, 0.4033], ["Al", "3a", 0, 0, 0], ["Al", "3b", 0, 0, 0.5], ["F", "18h", 0.1493, 0.8507, 0.4606], ["F", "18h", 0.1542, 0.8458, 0.0379]], "relaxed_in": "r²SCAN", "starting_structure": "a measured one from the Crystallography Open Database", "slab": {"atoms": 120, "thickness_A": 16.8, "surface_cell": {"a": 9.68, "b": 9.69, "gamma": 70.6}}}, "values": {"surface_energy_J_per_m2": 0.49, "ionisation_energy_eV": 8.94, "electron_affinity_eV": 0.34, "ionisation_energy_hse06_eV": 10.06, "electron_affinity_hse06_eV": 0.14, "gap_at_face_eV": 7.21, "filled_surface_states_above_valence_top_eV": 0.56, "empty_surface_states_below_conduction_bottom_eV": 0.83, "tensile_surface_stress_averaged_over_directions_N_per_m": 0.0, "outer_atoms_move_out_from_slab_middle_A": {"F": {"least": -0.25, "greatest": -0.09}}}, "ground_state": {"method": "r²SCAN", "program": "dft", "energy_above_hull_meV_per_atom": 5, "magnetic_order": "none"}, "notes_on_the_results": {"notes": ["The lowest of the face's empty states lies only 1.17 eV under the vacuum level, and so may reach well outside the face.", "The gap is wider than any in our tests, so the band edges may be off by more than in those.", "The remaining notes are on the crystal's structure and ground state.", "The crystal lies 5 meV per atom above another structure of this formula, a measured one (COD 6000427) in space group Fm-3m."]}, "run_times": {"this_property": ["The learned potential PET-OMat, first guess at the structure, which DFT may not use (20 atoms): 8 s on 4 vCPUs (AMD EPYC).", "The learned potential PET-OMat, screening and relaxations of candidate slabs, 4 runs: from 60 s (at most 128 atoms, 1 face) to 9.8 min (at most 128 atoms, 14 faces) on 16 vCPUs (AMD EPYC), summing to 17 min.", "r²SCAN relaxation in a fixed cell, 6 runs (cell with vacuum): from 24 s (60 atoms, 6 k-points, 5 steps) to 71 s (120 atoms, 6 k-points, 6 steps) on 16 vCPUs (AMD EPYC), summing to 4.1 min.", "r²SCAN single point, 11 runs: from 11 s (40 atoms, 36 k-points) to 67 s (120 atoms, 12 k-points, cell with vacuum) on 16 vCPUs (AMD EPYC), summing to 6.5 min.", "r²SCAN single point, 2 runs (20 atoms): 14 s (81 k-points) and 18 s (72 k-points) on 4 vCPUs (AMD EPYC).", "r²SCAN single point with band energies, 3 runs (cell with vacuum): from 71 s (100 atoms, 12 k-points, bands at 18 k-points) to 2.0 min (120 atoms, 12 k-points, bands at 18 k-points) on 16 vCPUs (AMD EPYC), summing to 4.8 min.", "r²SCAN single point with band energies, 2 runs (20 atoms, bands at 1 k-point): 6 s (25 k-points) and 7 s (32 k-points) on 4 vCPUs (AMD EPYC).", "HSE06 single point, 4 runs: from 8 s (20 atoms, 25 k-points) to 2.2 min (80 atoms, 6 k-points, cell with vacuum) on 16 vCPUs (AMD EPYC), summing to 4.9 min.", "Together these used 10 vCPU-hours.", "These runs were for 3 cuts of its faces together."]}}